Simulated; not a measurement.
{"formula": "VRh2Ir", "space_group": "Ama2", "property": "Bader charges", "method": {"name": "r²SCAN, with Bader's analysis of the density", "program": "our DFT code", "known_error": "In our tests on over 100 crystals, our DFT code's and VASP's mean charges of an element differed by 0.01 e in the median, and by about 0.3 e at most, in perchlorates, where our DFT code's match a calculation with all the electrons."}, "notes": ["A Bader charge is not an oxidation state: in a salt it's usually smaller, and in an alloy it also counts how the atoms share the space.", "Our own script averages the atoms' charges, and gives any maximum of the density on a bond between two like atoms of a non-metal or metalloid to those atoms.", "Electrons between the atoms, as in an electride, count as an atom's unless the density has a maximum there.", "The values leave out spin–orbit coupling."], "values": {"mean_charges_e": {"V": 1.32, "Rh": -0.35, "Ir": -0.62}, "mean_basin_volumes_Å3": {"V": 8.8, "Rh": 14.5, "Ir": 16.3}}, "structure": {"cell": {"a": 4.297, "b": 9.327, "c": 5.402}, "sites": [["V", "4b", 0.25, 0.1658, 0], ["Rh", "4b", 0.25, 0.1674, 0.5012], ["Rh", "4b", 0.25, 0.4164, 0.2509], ["Ir", "4b", 0.25, 0.4159, 0.7492]], "relaxed_in": "r²SCAN", "starting_structure": "a calculated one from the Open Quantum Materials Database"}, "ground_state": {"method": "r²SCAN", "program": "our DFT code", "energy_above_hull_meV_per_atom": 0, "magnetic_order": "none"}, "run_times": {"this_property": ["Our DFT code, r²SCAN single point with Bader charges (8 atoms, 864 k-points): 51 s on 4 vCPUs (AMD EPYC)."]}}